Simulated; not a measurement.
{"material": "amorphous As₂₈Ge₂₃Se₃₂S₁₇", "family": "selector and phase-change alloys", "design": {"base": "Se", "second": "Ge", "second_percent": 23, "third": "S", "third_percent": 17, "fourth": "As", "fourth_percent": 28}, "nominal_atomic_percent": {"As": 28.0, "Ge": 23.0, "S": 17.0, "Se": 32.0}, "method": "One cell of this glass, which learned potentials quenched from the melt and DFT then relaxed. One cell's values scatter about the glass's. The melts were cooled under a load, which was chosen to bring six trial glasses near their measured densities. So fast a quench leaves more disorder than a real glass has, and the composition may really crystallise or unmix. VASP then calculated the cells in r²SCAN+rVV10 at one k-point, without spin. A cell counts as relaxed if no force is over 0.15 eV/Å. A learned potential proposes how the ions follow a strain or a field, and directions in which it slides are pinned. That can leave one cell's modulus a fifth too high. The moduli are Voigt's averages, an upper bound. Neighbours are counted within 0.4 Å of the sum of their covalent radii but not across four-membered rings, and their means are over the atoms. The mean bond length averages each kind of bond's median. The formation energy is from the elements' crystals and molecules, whose runs had their own cutoff and k-meshes, with no correction. The electrons' responses are plain r²SCAN's. The spectrum is of independent electrons on a finer mesh, with the empty bands raised by HSE06's shift. Tauc's line is fitted where α is 100,000 to 400,000 per cm. The index is at 1550 nm, from that spectrum alone. The index leaves out the defects' absorption, below the Tauc gap or under 0.25 eV in r²SCAN. A nearly gapless cell's index can be a fifth from the others'.", "check_against_measurements": {"summary": "Against measurements on chalcogenide films and glasses, this method's mean error, and its root-mean-square error in a change, were: density 3% low and 4% (32 cases, and 1 with no value); Young's modulus 14% low and 20% (32 cases); index 7% high and 11% (18 cases); dielectric constant κ 4% high and 24% (8 cases, and 2 with no value); Tauc gap 22% low and 29% (27 cases). Over amorphous materials of all sorts, they were 1% high and 2% for 50 bond lengths, and 1% high and 13% for 53 coordination numbers. Between like materials the Tauc gap did no better than predicting no change. There were too few cases to judge dielectric constant κ. No formation energy or thermal conductivity was compared.", "properties": {"density": {"bar": "met", "least_change_taken_as_resolved": "10%"}, "Young's modulus": {"bar": "missed, with an error in a change of 20%, against a bar of 13% and 44% for predicting no change", "least_change_taken_as_resolved": "22%"}, "refractive index": {"bar": "missed, with an error in a change of 11%, against a bar of 3.5% and 22% for predicting no change", "least_change_taken_as_resolved": "13%"}, "mean bond length": {"bar": "missed, with an error in a change of 2.7% among films, against a bar of 2% and 22% for predicting no change", "least_change_taken_as_resolved": "4%"}, "mean coordination number": {"bar": "missed, with an error in a change of 13% (15% among films), against a bar of 10% and 69% for predicting no change", "least_change_taken_as_resolved": "17%"}}, "failed": {"Tauc gap, between like materials": "an error in a change of 29%, against a bar of 9% and 24% for predicting no change"}}, "atoms_in_the_cell": {"As": 28, "Ge": 23, "S": 17, "Se": 32}, "density_g_per_cm3": 4.078, "youngs_modulus_gpa": 18.718, "mean_coordination": 2.66, "mean_bond_length_angstrom": 2.39, "formation_energy_ev_per_atom": -0.09, "static_dielectric_constant": 11.214, "refractive_index": 2.851, "tauc_gap_ev": 1.243, "bulk_modulus_gpa": 14.449, "shear_modulus_gpa": 7.288, "electronic_dielectric_constant": 7.689, "hse06_gap_between_levels_at_gamma_ev": 1.092, "failures": [], "structure_from_the_learned_potential": {"cubic_cell_side_angstrom": 13.945, "positions_angstrom": {"As": [[9.567, 13.606, 8.105], [9.118, 5.194, 1.377], [8.534, 1.4, 6.719], [10.095, 3.84, 13.464], [12.252, 6.725, 6.125], [13.258, 5.483, 8.0], [2.018, 10.693, 2.153], [3.312, 12.91, 13.763], [0.914, 13.641, 13.936], [12.138, 5.401, 13.625], [11.18, 3.326, 4.939], [8.663, 9.539, 3.115], [7.181, 7.537, 6.019], [12.396, 7.019, 9.744], [6.477, 10.729, 3.134], [5.116, 8.907, 6.089], [0.011, 9.597, 5.716], [6.588, 10.931, 5.671], [3.095, 8.513, 2.334], [1.236, 1.653, 12.471], [12.585, 13.144, 6.485], [3.881, 8.661, 13.858], [1.412, 3.445, 0.334], [12.962, 5.065, 4.377], [8.647, 9.521, 5.616], [2.299, 12.239, 10.17], [1.38, 7.999, 10.014], [13.89, 0.642, 4.955]], "Ge": [[9.419, 9.876, 13.094], [1.384, 11.256, 4.471], [5.35, 5.06, 3.57], [10.587, 11.514, 0.719], [8.16, 12.956, 11.847], [0.896, 12.718, 7.445], [0.662, 7.283, 2.946], [5.38, 2.075, 5.488], [1.318, 6.883, 7.805], [7.95, 7.842, 0.112], [5.052, 3.921, 8.65], [8.227, 4.555, 11.972], [0.596, 12.193, 11.964], [6.353, 1.953, 10.777], [13.188, 9.294, 13.539], [9.683, 7.053, 8.252], [9.743, 3.431, 2.959], [8.847, 1.213, 0.244], [3.762, 6.398, 11.292], [11.64, 0.148, 12.168], [2.521, 4.308, 5.802], [5.141, 8.75, 3.651], [4.186, 1.847, 2.001]], "S": [[6.361, 6.945, 2.918], [0.345, 3.769, 5.723], [12.761, 10.947, 0.95], [4.402, 0.931, 13.907], [7.671, 6.732, 11.986], [10.066, 6.108, 6.236], [1.051, 10.042, 12.453], [3.677, 12.193, 1.94], [3.14, 5.504, 7.587], [8.849, 10.977, 11.146], [1.682, 8.086, 5.901], [6.52, 13.669, 10.499], [6.329, 0.937, 7.135], [5.439, 5.436, 10.316], [4.303, 2.2, 10.046], [3.235, 2.238, 6.132], [9.643, 0.683, 11.327]], "Se": [[9.289, 13.293, 5.74], [7.604, 12.936, 0.151], [3.698, 8.57, 10.295], [11.104, 6.528, 1.564], [6.542, 4.163, 5.391], [1.86, 2.127, 2.339], [0.339, 7.358, 0.471], [6.107, 9.524, 13.929], [0.879, 10.777, 8.848], [9.917, 11.588, 3.005], [12.912, 2.096, 11.723], [12.332, 12.144, 11.097], [11.765, 0.734, 8.129], [2.749, 12.537, 5.926], [1.596, 0.327, 9.078], [11.322, 8.599, 12.284], [12.068, 1.498, 3.672], [11.258, 13.884, 0.593], [13.028, 9.029, 3.577], [6.644, 2.916, 12.93], [5.279, 0.547, 3.668], [3.06, 5.493, 3.857], [10.488, 5.542, 9.91], [13.1, 3.693, 1.111], [5.465, 3.813, 1.581], [7.442, 7.669, 8.417], [4.183, 6.322, 13.623], [11.243, 8.8, 8.558], [13.719, 12.724, 3.485], [8.493, 1.556, 2.795], [1.504, 5.733, 10.947], [7.98, 3.441, 9.728]]}}, "structure_relaxed_by_dft": {"cubic_cell_side_angstrom": 14.07, "positions_angstrom": {"As": [[9.687, 13.91, 8.204], [9.225, 5.346, 1.301], [8.649, 1.429, 6.634], [10.247, 3.846, 13.604], [12.382, 6.71, 6.154], [13.369, 5.448, 8.038], [2.035, 10.831, 2.223], [3.272, 13.078, 13.95], [0.853, 13.782, 0.107], [12.3, 5.426, 13.686], [11.402, 3.341, 4.89], [8.719, 9.618, 3.147], [7.353, 7.529, 5.884], [12.39, 6.781, 9.886], [6.537, 10.812, 3.191], [5.227, 8.83, 6.078], [0.047, 9.614, 5.784], [6.618, 10.936, 5.754], [3.147, 8.664, 2.295], [1.227, 1.651, 12.68], [12.701, 13.438, 6.54], [4.044, 8.93, 14.013], [1.419, 3.445, 0.438], [13.229, 5.034, 4.431], [8.75, 9.621, 5.668], [2.272, 12.47, 10.348], [1.211, 8.022, 10.051], [0.043, 0.638, 4.934]], "Ge": [[9.591, 9.972, 13.175], [1.387, 11.326, 4.564], [5.319, 5.142, 3.541], [10.675, 11.621, 0.737], [8.259, 13.139, 12.017], [0.841, 12.905, 7.556], [0.697, 7.369, 2.891], [5.451, 2.151, 5.503], [1.302, 6.891, 7.853], [8.161, 7.866, 0.045], [5.223, 4.039, 8.833], [8.367, 4.535, 12.056], [0.554, 12.375, 12.151], [6.373, 1.945, 10.931], [13.313, 9.434, 13.646], [9.697, 6.724, 8.22], [9.981, 3.558, 2.838], [8.885, 1.279, 0.332], [3.685, 6.543, 11.403], [11.719, 0.224, 12.369], [2.589, 4.331, 5.902], [5.201, 8.805, 3.628], [4.188, 1.906, 2.018]], "S": [[6.328, 6.985, 2.775], [0.432, 3.715, 5.805], [12.833, 10.99, 1.029], [4.383, 0.971, 14.042], [8.01, 6.75, 12.021], [10.197, 6.033, 6.129], [1.06, 10.219, 12.593], [3.687, 12.346, 1.996], [3.156, 5.553, 7.695], [8.933, 11.155, 11.292], [1.71, 8.104, 5.963], [6.612, 13.804, 10.642], [6.457, 1.046, 7.152], [5.408, 5.499, 10.616], [4.371, 2.208, 10.103], [3.355, 2.281, 6.287], [9.739, 0.774, 11.488]], "Se": [[9.419, 13.374, 5.864], [7.679, 13.1, 0.196], [3.516, 8.668, 10.339], [11.261, 6.655, 1.422], [6.55, 4.264, 5.363], [1.858, 2.107, 2.428], [0.28, 7.458, 0.434], [6.333, 9.638, 0.058], [0.859, 10.992, 9.012], [9.955, 11.687, 3.024], [13.042, 2.144, 11.898], [12.417, 12.359, 11.265], [11.877, 0.92, 8.197], [2.689, 12.707, 5.985], [1.52, 0.395, 9.193], [11.536, 8.853, 12.222], [12.28, 1.498, 3.619], [11.348, 14.013, 0.647], [13.165, 9.077, 3.641], [6.768, 2.911, 13.07], [5.302, 0.616, 3.681], [3.025, 5.534, 3.93], [10.603, 5.11, 9.749], [13.203, 3.741, 1.118], [5.386, 3.904, 1.546], [7.425, 7.274, 8.294], [4.225, 6.577, 13.725], [11.077, 8.535, 8.823], [13.667, 12.684, 3.714], [8.604, 1.733, 2.83], [1.448, 5.787, 11.049], [7.934, 3.462, 9.817]]}}, "run_times": ["melt and quench on a learned NEP in LAMMPS, and an anneal on PET-MAD-S 1.6, 6 runs (100 atoms): 725 to 844 s each on 4 vCPUs (Intel Xeon).", "r²SCAN+rVV10 relaxation in VASP, 6 runs (100 atoms): 315 to 1,589 s each on 16 vCPUs (AMD EPYC, Intel Xeon).", "r²SCAN response to a field in VASP, 4 runs (100 atoms): 1,253 to 3,720 s each on 16 vCPUs (AMD EPYC, Intel Xeon).", "r²SCAN+rVV10 elastic constants in VASP, 6 runs (100 atoms): 860 to 1,248 s each on 16 vCPUs (AMD EPYC, Intel Xeon).", "HSE06 levels in VASP, 4 runs (100 atoms): 137 to 263 s each on 16 vCPUs (AMD EPYC, Intel Xeon).", "r²SCAN optical spectrum in VASP, 4 runs (100 atoms): 447 to 887 s each on 16 vCPUs (AMD EPYC, Intel Xeon).", "r²SCAN+rVV10 force constants in VASP, 3 runs (100 atoms): 486 to 1,184 s each on 16 vCPUs (AMD EPYC)."]}